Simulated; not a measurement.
{"formula": "La6PdAg", "space_group": "I4/mmm", "property": "Bader charges", "method": {"name": "r²SCAN, with Bader's analysis of the density", "program": "our DFT code", "known_error": "In our tests on over 100 crystals, our DFT code's and VASP's mean charges of an element differed by 0.01 e in the median, and by about 0.3 e at most, in perchlorates, where our DFT code's match a calculation with all the electrons."}, "notes": ["Sites are numbered by element in the order of the structure's list, and are given only where an element's atoms differ by 0.05 e or more.", "A Bader charge is not an oxidation state: in a salt it's usually smaller, and in an alloy it also counts how the atoms share the space.", "Our own script averages the atoms' charges, and gives any maximum of the density on a bond between two like atoms of a non-metal or metalloid to those atoms.", "Electrons between the atoms, as in an electride, count as an atom's unless the density has a maximum there.", "The remaining notes are on the crystal's structure and ground state.", "r²SCAN can give a metal moments that are too large, or that the real one lacks, and can choose the wrong order."], "structure": {"cell": {"a": 5.37, "c": 17.778}, "sites": [["La", "4e", 0, 0, 0.25], ["La", "8g", 0, 0.5, 0.1018], ["Pd", "2a", 0, 0, 0], ["Ag", "2b", 0, 0, 0.5]], "relaxed_in": "r²SCAN", "starting_structure": "a calculated one from the Alexandria database"}, "values": {"mean_charges_e": {"La": 0.5, "Pd": -1.65, "Ag": -1.34}, "charges_of_unlike_sites_e": {"La1": -0.02, "La2": 0.76}, "mean_basin_volumes_Å3": {"La": 32.4, "Pd": 31.7, "Ag": 30.1}}, "ground_state": {"method": "r²SCAN", "program": "our DFT code", "energy_above_hull_meV_per_atom": 43, "magnetic_order": "antiferromagnetic"}, "run_times": {"this_property": ["Our DFT code, r²SCAN single point with Bader charges (8 atoms, 392 k-points, spin-polarised): 4.6 min on 4 vCPUs (AMD EPYC)."]}}